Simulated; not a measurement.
{"formula": "CdO", "space_group": "Fm-3m", "property": "the electronic and static permittivities, Born charges and optical vibrations at Γ", "method": {"name": "the dielectric response, starting from the crystal as relaxed in r²SCAN+D4", "program": "our DFT code", "run_in": "r²SCAN+D4", "as_run": ["Our DFT code calculated the response to a field by perturbation theory in r²SCAN, and the vibrations at Γ from displacements in r²SCAN+D4, for the relaxed crystal."], "by_quantity": ["birefringence: r²SCAN, of the electrons alone, at long wavelengths; in size", "electronic permittivity: r²SCAN", "refractive index: r²SCAN, of the electrons alone, at long wavelengths"], "in_general": "Perturbation theory gives the electronic permittivity and, except in most magnets, the Born charges. Where it can't take the ground state's functional, another stands in. Harmonic vibrations give the ions' part. Against measurements, r²SCAN's electronic permittivity was typically 5% off (HSE06's 2%), at worst 31% high or 66% low, and the top frequency 3%. Across 120 crystals, r²SCAN's static permittivity was typically 4% off below 20, and 21% above. Our DFT code gives the electrons' response and force constants. A repeat uses VASP. Our own scripts take slopes where runs give only forces or Berry phases, impose symmetry and sum rules, find the modes, and apply Gonze and Lee's formulas."}, "notes": ["Our DFT code calculated the response to a field by perturbation theory in r²SCAN, and the vibrations at Γ from displacements in r²SCAN+D4, for the relaxed crystal."], "values": {"electronic_permittivity": "5.79 (in r²SCAN)", "static_permittivity": 16.9, "refractive_index": "2.407 (in r²SCAN)", "birefringence": "0 (in r²SCAN)", "lowest_optical_vibration_at_Γ_in_cm⁻¹": 270, "highest_vibration_at_Γ_without_the_longitudinal_shift_in_cm⁻¹": 270, "highest_vibration_at_Γ_with_the_longitudinal_shift_in_cm⁻¹": 461}, "structure": {"cell": {"a": 4.692}, "sites": [["Cd", "4a", 0, 0, 0], ["O", "4b", 0.5, 0.5, 0.5]], "relaxed_in": "r²SCAN+D4", "starting_structure": "a measured one from the Crystallography Open Database"}, "notes_on_the_results": {"notes": ["Electronic permittivity ε∞, with the ions held: 5.79. Well below the gap and above the vibrations, the mean gives a refractive index of 2.407.", "Born charges in e, as means over directions: Cd +2.44, O −2.44.", "Static permittivity, with the ions free and the cell held: 16.9. The ions' part comes from the vibration at 270 cm⁻¹, whose kinetic energy is 88% O and 12% Cd.", "Optical vibrations at Γ, without the longitudinal shift, in cm⁻¹: 270* (×3). Those marked * are infrared-active. With the field that a long polar wave brings, the highest frequency in any direction is 461 cm⁻¹."]}, "run_times": {"this_calculation": ["Our DFT code, r²SCAN+D4 finite-difference Γ-point phonons with their ground state (2 atoms, 8×8×8 k-mesh): 7 s on 4 vCPUs (Intel Xeon).", "Our DFT code, r²SCAN DFPT permittivity and Born charges with their ground state (2 atoms, 8×8×8 k-mesh, 10×10×10 non-uniform k-mesh for the field's response in a reduced basis): 46 s on 4 vCPUs (Intel Xeon).", "Together these used 3.5 vCPU-minutes."]}}